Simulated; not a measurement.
{"formula": "AcO(NO3)", "space_group": "Pmmn", "property": "refractive index and optical absorption", "method": {"name": "r²SCAN by independent particles, moved to HSE06's gap, without excitons, local fields, phonons or spin–orbit coupling", "program": "dft", "known_error": "In our tests on 54 crystals with direct gaps over 1.2 eV, it missed the refractive index measured below the gap by 3% on average, while Abbe numbers were about a quarter too high, and absorption near the edge was often only half the measured."}, "notes": ["Local fields, which are strong in a molecule or a molecular ion, would lower the index most along its bonds, and can halve the birefringence.", "Coordinates of k are in the reciprocal axes of the conventional cell.", "The remaining notes are on the crystal's structure and ground state.", "The gap in r²SCAN is typically 20 to 30% too narrow, by our tests."], "structure": {"origin_choice": 2, "cell": {"a": 4.211, "b": 4.837, "c": 8.225}, "sites": [["Ac", "2a", 0.25, 0.25, 0.136], ["N", "2a", 0.25, 0.25, 0.6274], ["O", "2a", 0.25, 0.25, 0.4783], ["O", "2b", 0.25, 0.75, 0.0267], ["O", "4e", 0.25, 0.0269, 0.706]], "relaxed_in": "r²SCAN", "starting_structure": "a calculated one, made by putting other elements into a structure from the Materials Project or the Crystallography Open Database and relaxing it with the learned potential PET-OMat"}, "values": {"refractive_index_at_long_wavelengths": 1.84, "electronic_permittivity": 3.4, "refractive_index_at_589_nm": 1.88, "refractive_index_at_589_nm_by_polarisation": {"along a": 1.74, "along b": 1.94, "along c": 1.95}, "birefringence_at_long_wavelengths": 0.193, "birefringence_at_589_nm": 0.213, "abbe_number": 31, "onset_of_direct_absorption_at_1_per_μm_eV": 4.23, "onset_above_band_gap_eV": 0.22, "onset_of_direct_absorption_at_10_per_μm_eV": 4.49, "direct_absorption_at_589_nm_per_μm": 0, "efficiency_of_an_ideal_solar_cell_0.5_μm_thick_by_direct_absorption_percent": 0.0}, "ground_state": {"method": "r²SCAN", "program": "dft", "energy_above_hull_meV_per_atom": 0, "magnetic_order": "none"}, "notes_on_the_results": {"notes": ["Every transition is moved up by 1.17 eV, which makes the least direct gap 4.05 eV, as in HSE06. The band gap in HSE06 is 4.02 eV, and without phonons nothing is absorbed between the two.", "The transition across r²SCAN's least direct gap, at the zone-boundary point k = (0, 0, 0.5), is forbidden or nearly so: its Kane energy 2|p|²/m is under 0.01 eV. The first transition at that point whose mean Kane energy is 1 eV or more lies 2.71 eV higher.", "Some polarisation reaches 1 per μm at 4.16 eV, and at 4.31 eV all of them do, a spread of 0.15 eV. By axis, it is first reached at 4.31 eV along a, 4.16 eV along b and 4.22 eV along c.", "Up to 11 eV, the mean ε₂, smoothed by 0.1 eV, has peaks of 1.6 at 5.0 eV and 5.0 at 6.8 eV.", "The onsets share the error of HSE06's gap. In our tests on crystals other than halides to which it gave 4 to 6 eV, HSE06 missed 14 measured band gaps by 0.4 eV on average, nearly always too narrow, and 28 edges of absorption by as much, either way."]}, "run_times": {"this_property": ["HSE06 single point with band energies (12 atoms, 64 k-points, bands at 1 k-point): 17 s on 16 vCPUs (AMD EPYC).", "r²SCAN single point with independent-particle optics, 2 runs (12 atoms, 108 k-points): 25 s (1 k-point for the optics, 44 empty bands) and 1.9 min (61 empty bands, k·p interpolation between the k-points) on 4 vCPUs (Intel Xeon).", "Together these used 14 vCPU-minutes."]}}